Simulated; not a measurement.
{"formula": "Ni3Si", "space_group": "Pm-3m", "property": "relaxed structure and ground state", "method": {"name": "PBE", "program": "dft", "in_general": "The crystal is relaxed with density functional theory in a plane-wave PAW code, using PBE, a GGA functional, with spin. DFT starts from a learned potential's guess (PET-MAD or PET-OMat) where that lies near the starting structure, and from the starting structure too where the guess goes far. A few collinear magnetic orders are tried wherever a moment survives, and the relaxation keeps the starting symmetry unless such an order lowers it. All this is at 0 K, for perfectly ordered crystals, without zero-point energy, spin–orbit coupling, a Hubbard U or long-range dispersion forces."}, "values": {"volume_Å3_per_atom": 10.78, "density_g_per_cm3": 7.87, "formation_energy_eV_per_atom": -0.457, "band_gap_eV": 0.0, "magnetic_order": "none"}, "structure": {"cell": {"a": 3.506}, "sites": [["Ni", "3c", 0, 0.5, 0.5], ["Si", "1a", 0, 0, 0]], "relaxed_in": "PBE", "starting_structure": "a calculated one from the Materials Project", "before_relaxation": {"space_group": "Pm-3m", "cell": {"a": 3.464}, "sites": [["Ni", "3c", 0, 0.5, 0.5], ["Si", "1a", 0, 0, 0]]}}, "notes_on_the_results": {"notes": ["Relaxed Ni₃Si: space group Pm-3m, 4 atoms in the primitive cell, 10.78 Å³ per atom, 7.87 g/cm³", "Neighbours: Ni has 8 Ni at 2.48 Å and 4 Si at 2.48 Å [cuboctahedron]. Si has 12 Ni at 2.48 Å [cuboctahedron]. The shortest Si–Si distance is 3.51 Å.", "Formation energy: −0.457 eV per atom, from ferromagnetic fcc Ni (space group Fm-3m) and Si (space group Fd-3m).", "Magnetism: no moments. No lower state came from starting with parallel spins.", "Band gap (PBE): none, so it is a metal. The density of states at the Fermi level, averaged over about 0.1 eV, is 0.51 per eV per atom."]}, "run_times": {"this_calculation": ["PBE single point, 4 runs (4 atoms): from 2 s (686 k-points, light settings) to 3 s (686 k-points, spin-polarised, light settings) on 4 vCPUs, summing to 10 s.", "PBE relaxation, 2 runs (4 atoms): 5 s (864 k-points, 5 steps) and 16 s (5,324 k-points, 3 steps) on 4 vCPUs.", "PBE single point with band energies (4 atoms, 11×11×11 k-mesh, bands at 176 k-points): 5 s on 4 vCPUs (Intel Xeon).", "Together these used 2.4 vCPU-minutes."]}}